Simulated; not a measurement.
{"formula": "CuHgInTe3", "space_group": "Cm", "property": "surface energy and work function", "of": {"face": "(0 1 0)", "termination": "CuHgInTe3, with CuHgInTe3 at 2.23 Å beneath it as cut"}, "method": {"name": "r²SCAN+rVV10 on a slab", "program": "dft", "known_error": "In our r²SCAN tests, work functions were 0.2 eV too low on average and up to 0.7 (37 faces of 16 crystals), and five elements' mean surface energies within 21% of measurement; compounds' are untested."}, "notes": ["The surface stress is rough: in our test on one face of a metal, it went from 0.8 to 1.9 N/m with the mesh and the thickness.", "The cut breaks 2.4 Cu–Te (2.56 Å), 2.4 Hg–Te (2.83 Å) and 2.4 In–Te (2.84 Å) bonds per nm², for the two new faces together.", "The slab is bare and stoichiometric. A learned potential (PET-OMat) chose its cut and starting positions, from which r²SCAN+rVV10 relaxed it. A reconstruction may have been missed, and no other thickness was tried.", "The values leave out spin–orbit coupling.", "The remaining notes are on the crystal's structure and ground state.", "r²SCAN+rVV10 puts Cu's and Ag's filled d levels too high, so such a compound's gap is typically 0.6 to 1.1 eV too narrow, and can close."], "caution": "Some of these results are doubtful; see the notes after them.", "values": {"surface_energy_J_per_m2": 0.39, "work_function_eV": null, "tensile_surface_stress_averaged_over_directions_N_per_m": 0.4, "outer_atoms_move_out_from_slab_middle_A": {"Cu": -0.57, "Te": {"least": 0.15, "greatest": 0.33}, "Hg": -0.59, "In": -0.55}}, "structure": {"cell": {"a": 14.804, "b": 4.451, "c": 6.318, "beta": 115.28}, "sites": [["Cu", "2a", 0, 0, 0], ["Hg", "2a", 0.3403, 0, 0.3237], ["In", "2a", 0.6626, 0, 0.6389], ["Te", "2a", 0.1544, 0, 0.9096], ["Te", "2a", 0.5006, 0, 0.2007], ["Te", "2a", 0.845, 0, 0.605]], "relaxed_in": "r²SCAN+rVV10", "starting_structure": "a calculated one, made by putting other elements into a structure from the Materials Project or the Crystallography Open Database and relaxing it with the learned potential PET-OMat", "slab": {"atoms": 30, "thickness_A": 11.1, "surface_cell": {"a": 6.32, "b": 13.39, "gamma": 90.0}}}, "ground_state": {"method": "r²SCAN+rVV10", "program": "dft", "energy_above_hull_meV_per_atom": 4, "magnetic_order": "none"}, "notes_on_the_results": {"notes": ["The crystal has next to no gap, but the slab has one of 0.83 eV, and its Fermi level is taken at the middle of that. So its levels are unreliable, and aren't given as values.", "The atoms of so soft a crystal can stay where the learned potential left them, with forces under the limit, so the outer atoms' moves are unsure."]}, "run_times": {"this_property": ["The learned potential PET-OMat, first guess at the structure, which DFT may not use (6 atoms): 9 s on 4 vCPUs (AMD EPYC).", "The learned potential PET-OMat, screening and relaxations of candidate slabs, 3 runs (at most 112 atoms): from 36 s (1 face) to 3.7 min (14 faces) on 16 vCPUs, summing to 5.3 min.", "r²SCAN+rVV10 relaxation in a fixed cell, 3 runs (cell with vacuum): from 30 s (12 atoms, 54 k-points, 5 steps) to 3.6 min (36 atoms, 25 k-points, 10 steps) on 16 vCPUs, summing to 6.4 min.", "r²SCAN+rVV10 relaxation in a fixed cell, 2 runs (cell with vacuum): 5 s (12 atoms, 54 k-points, 4 steps) and 9 s (36 atoms, 25 k-points, 7 steps) on one H100 GPU.", "r²SCAN+rVV10 single point, 4 runs: from 5 s (6 atoms, 1,350 k-points) to 7 s (36 atoms, 49 k-points, cell with vacuum) on one H100 GPU, summing to 25 s.", "r²SCAN+rVV10 single point, 3 runs: from 63 s to 3.0 min (both of those: 12 atoms, 117 k-points, cell with vacuum) on 4 vCPUs (Intel Xeon), summing to 7.0 min.", "r²SCAN+rVV10 single point (36 atoms, 49 k-points, cell with vacuum): 2.6 min on 16 vCPUs (AMD EPYC).", "r²SCAN+rVV10 single point with band energies (30 atoms, 45 k-points, bands at 17 k-points, cell with vacuum): 7 s on one H100 GPU.", "r²SCAN+rVV10 single point with band energies, 2 runs (36 atoms, 49 k-points, bands at 20 k-points, cell with vacuum): 3.4 to 3.8 min each on 16 vCPUs (AMD EPYC).", "Together these used 6.2 vCPU-hours and 46 s of an H100.", "These runs were for 5 cuts of its faces together."]}}